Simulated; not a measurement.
{"formula": "LiBa4Np3O12", "space_group": "Im-3m", "property": "band gap", "method": {"name": "HSE06, without phonons or spin–orbit coupling", "program": "dft", "known_error": "We have no test on such magnets, and in our tests on four magnetic dioxides of actinides HSE06 missed the measured gap by 0.3 eV on average."}, "notes": ["Spin–orbit coupling, which is left out, splits a partly filled f shell, and may change this gap markedly.", "The remaining notes are on the crystal's structure and ground state.", "A partly filled 5f shell has several states in r²SCAN, and a calculation can end in one that is up to 0.1 eV per atom above the lowest, with another gap and another ranking of the magnetic orders.", "The ground state's moments on neptunium are the spins alone, without the orbital moments that spin–orbit coupling brings. The real moments on neptunium, and their order, may be quite different, or they may vanish.", "r²SCAN puts the filled 5f levels of neptunium too high and the empty ones too low, so the real gap may be much wider than r²SCAN's, as it was by 1.5 to 2 eV in our tests of three dioxides.", "r²SCAN can choose the wrong magnetic order, or give one to a crystal that really has none."], "caution": "The crystal's structure or ground state is in some doubt; see the notes after the results.", "values": {"band_gap_eV": 3.06, "gap_type": null, "least_direct_gap_eV": null, "band_gap_with_spin_orbit_eV": null}, "structure": {"cell": {"a": 8.672}, "sites": [["Li", "2a", 0, 0, 0], ["Ba", "8c", 0.25, 0.25, 0.25], ["Np", "6b", 0, 0.5, 0.5], ["O", "12d", 0.25, 0, 0.5], ["O", "12e", 0.2677, 0, 0]], "relaxed_in": "r²SCAN", "starting_structure": "a calculated one from the Alexandria database"}, "ground_state": {"method": "r²SCAN", "program": "dft", "energy_above_hull_meV_per_atom": 22, "band_gap_eV": 0.89, "band_gap_with_spin_orbit_eV": 0.68, "magnetic_order": "antiferromagnetic"}, "notes_on_the_results": {"notes": ["Whether the gap is direct is left open, since the calculated cell, of 40 atoms, is nearly 8 copies of a smaller one, whose bands it folds together.", "HSE06 with spin–orbit coupling isn't set up here for magnets. The change that the coupling makes in r²SCAN would leave a gap of 2.86 eV, but what it does to this partly filled shell there needn't hold in HSE06.", "The remaining notes are on the crystal's structure and ground state.", "In its magnetic order, a distortion strains the crystal by up to 0.5% and shifts atoms by up to 0.01 Å, which is averaged out in the structure that is given.", "The ground state's band edges weren't searched for again with spin–orbit coupling, so its gap with that may be too wide."]}, "run_times": {"this_property": ["HSE06 single point with band energies, 2 runs (40 atoms, 16 k-points, bands at 4 k-points, spin-polarised): 15 to 24 min each on 32 vCPUs (Intel Xeon).", "PBEsol+U single point, 2 runs (40 atoms, 4 k-points, spin-polarised): 26 to 38 s each on 4 vCPUs (Intel Xeon).", "PBEsol+U search for the lowest filling of the orbitals (40 atoms, 4 k-points, spin-polarised, light settings): 2.3 min on 4 vCPUs (Intel Xeon).", "Together these used 21 vCPU-hours."]}}